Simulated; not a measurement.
{"material": "monolayer HfS₂ on Au(110)", "family": "contacts to monolayer semiconductors", "design": {"channel": "HfS2", "contact": "Au", "face": "(110)"}, "system": "monolayer HfS₂ on Au(110)", "channel": "HfS₂", "contact": "Au", "contact_structure": "fcc", "contact_face": "(110)", "method": "One unstrained sheet on a slab of the contact, relaxed in r²SCAN+rVV10 by our DFT code, with 0.1 eV of Gaussian smearing, from a structure that the learned potential PET-MAD had chosen and relaxed. The free sheet's HSE06 band edges, with spin–orbit shifts from r²SCAN in VASP, are placed by the electrostatic potential at the sheet's innermost atoms. The values are the cells' weighted mean.", "check_against_measurements": {"summary": "Against published spectra of 18 monolayers on clean conductors (such as those of Bruix et al.), hole barriers were 0.20 eV off (root mean square, and 0.64 at worst), and the change from one channel to another 0.13 eV off, while three monolayer transistors' electron barriers (Xing et al. and Liu et al.) were 0.16 to 0.63 eV under the calculated ones. The change from one contact to another is much less sure: in those spectra it was 0.23 eV off, no better than predicting no change (0.20), and in devices, mostly of thicker flakes that were calculated as one sheet, it was 0.34 eV off against 0.42, a gain that rests on one laboratory's series, with only 5 of 14 large calculated changes measured at half their size or more. One more measured contact gave no result, as its relaxation didn't settle. A later comparison, with one spectrum each of MoSSe, WSSe, PtTe₂, phosphorene, arsenene and PbI₂ (such as that of Sakano et al.), was worse: their hole barriers were 0.38 eV off (0.73 for phosphorene), and a change of channel 0.41 eV, against 0.73 for predicting none. Beyond those, only the dichalcogenides of Mo and W, PtSe₂, InSe and GaSe were compared. The other properties, the metallic compounds and most of the other contacts weren't.", "properties": {"electron barrier": {"bar": "missed, with an error of 0.23 eV in a change of contact in spectra, against 0.20 for predicting no change, though it met the bar in devices and, over all the spectra, for a change of channel", "least_change_taken_as_resolved": "0.45 eV"}, "hole barrier": {"bar": "missed, with an error of 0.23 eV in a change of contact in spectra, against 0.20 for predicting no change, though it met the bar in devices and, over all the spectra, for a change of channel", "least_change_taken_as_resolved": "0.45 eV"}}, "failed": {"a barrier's change between two contacts, against spectra": "an error in a change of 0.23 eV, against a bar of 0.40 and 0.20 for predicting no change, though it beat that against devices"}}, "limits": "This is an ideal, clean and static contact to an undoped sheet, unlike a metal that is evaporated straight onto one. The free sheet's edges are moved rigidly, which leaves out the contact's screening of the gap and the mixing of their states. Barriers read from transistors can be far lower. Only pure Fe, Co and Ni have spin, and no charge density wave is looked for, though a contact's free top layer can relax into one. The sheet can shift one thin slab's work function by up to about 0.3 eV.", "caution": "Some of these results are doubtful; see the notes after them.", "definitions": "The electron barrier is the sheet's conduction edge less the Fermi level, and the hole barrier the Fermi level less its valence edge. The spacing is between the two facing planes of atoms. The work of separation parts the two without letting either relax.", "free_sheet": {"structure": "1T", "lattice_A": [3.633, 3.633], "ionisation_energy_eV": 6.946, "electron_affinity_eV": 4.893}, "values": {"electron_barrier_eV": 0.285, "hole_barrier_eV": 1.768, "work_function_of_slab_underside_eV": 5.036, "vacuum_level_change_on_adding_sheet_eV": 0.053, "rigid_work_of_separation_J_per_m2": 0.727, "spacing_between_outer_planes_A": 2.416}, "cells": [{"contact_thickness": "6 planes", "contact_strains": [0.0233, 0.0026], "area_A2": 182.91, "weight": 0.5, "values": {"electron_barrier_eV": 0.272, "hole_barrier_eV": 1.781, "work_function_of_slab_underside_eV": 4.95, "vacuum_level_change_on_adding_sheet_eV": 0.112, "rigid_work_of_separation_J_per_m2": 0.76, "spacing_between_outer_planes_A": 2.408}, "largest_force_eV_per_A": 0.029, "structure_from_learned_potential": {"cell_A": [[0.0, 12.586, 0.0], [-14.533, 0.0, 0.0], [0.0, 0.0, 26.495]], "symbols": ["Hf", "S", "S", "Hf", "S", "S", "Hf", "S", "S", "Hf", "S", "S", "Hf", "S", "S", "Hf", "S", "S", "Hf", "S", "S", "Hf", "S", "S", "Hf", "S", "S", "Hf", "S", "S", "Hf", "S", "S", "Hf", "S", "S", "Hf", "S", "S", "Hf", "S", "S", "Hf", "S", "S", "Hf", "S", "S", "Au", "Au", "Au", "Au", "Au", "Au", "Au", "Au", "Au", "Au", "Au", "Au", "Au", "Au", "Au", "Au", "Au", "Au", "Au", "Au", "Au", "Au", "Au", "Au", "Au", "Au", "Au", "Au", "Au", "Au", "Au", "Au", "Au", "Au", "Au", "Au", "Au", "Au", "Au", "Au", "Au", "Au", "Au", "Au", "Au", "Au", "Au", "Au", "Au", "Au", "Au", "Au", "Au", "Au", "Au", "Au", "Au", "Au", "Au", "Au", "Au", "Au", "Au", "Au", "Au", "Au", "Au", "Au", "Au", "Au", "Au", "Au", "Au", "Au", "Au", "Au", "Au", "Au", "Au", "Au", "Au", "Au", "Au", "Au", "Au", "Au", "Au", "Au", "Au", "Au"], "positions_A": [[-18.793, 10.87, 17.979], [-18.794, 12.934, 19.438], [-17.002, 11.955, 16.513], [-20.609, 14.032, 18.04], [-20.614, 16.107, 19.495], [-18.793, 15.074, 16.592], [-15.16, 10.875, 17.957], [-15.158, 12.936, 19.422], [-13.373, 11.962, 16.489], [-16.979, 14.033, 18.039], [-16.971, 16.108, 19.492], [-15.161, 15.078, 16.57], [-18.793, 17.145, 18.071], [-18.804, 19.303, 19.392], [-16.988, 18.139, 16.546], [-20.608, 20.274, 17.894], [-20.618, 22.371, 19.346], [-18.776, 21.366, 16.466], [-11.528, 10.884, 17.918], [-11.527, 12.933, 19.402], [-9.676, 11.963, 16.487], [-13.347, 14.039, 18.021], [-13.339, 16.106, 19.472], [-11.53, 15.075, 16.555], [-15.159, 17.15, 18.049], [-15.19, 19.28, 19.435], [-13.352, 18.188, 16.576], [-16.978, 20.274, 17.93], [-16.967, 22.384, 19.359], [-15.114, 21.334, 16.505], [-7.896, 10.873, 17.962], [-7.898, 12.935, 19.425], [-6.063, 11.952, 16.518], [-9.708, 14.038, 18.022], [-9.718, 16.106, 19.476], [-7.894, 15.078, 16.578], [-11.529, 17.152, 18.027], [-11.52, 19.264, 19.458], [-9.698, 18.176, 16.569], [-13.343, 20.277, 18.031], [-13.33, 22.43, 19.371], [-11.538, 21.317, 16.526], [-7.896, 17.149, 18.059], [-7.86, 19.292, 19.415], [-6.07, 18.125, 16.537], [-9.712, 20.275, 18.008], [-9.726, 22.421, 19.365], [-7.946, 21.344, 16.486], [-0.059, 8.4, 14.053], [-0.002, 4.191, 14.036], [0.05, -0.026, 14.011], [-2.951, 8.411, 14.004], [-2.909, 4.221, 14.032], [-2.857, -0.03, 14.064], [-5.797, 8.404, 13.991], [-5.825, 4.228, 14.03], [-5.846, -0.025, 14.072], [-8.663, 8.406, 14.043], [-8.73, 4.2, 14.033], [-8.79, -0.031, 14.033], [-11.618, 8.386, 14.062], [-11.633, 4.181, 14.033], [-11.641, -0.015, 13.97], [-13.082, 10.442, 12.741], [-13.085, 6.307, 12.803], [-13.091, 2.11, 12.764], [-1.454, 10.488, 12.729], [-1.451, 6.3, 12.77], [-1.466, 2.09, 12.808], [-4.363, 10.528, 12.736], [-4.362, 6.289, 12.748], [-4.364, 2.078, 12.848], [-7.271, 10.506, 12.732], [-7.279, 6.297, 12.758], [-7.264, 2.082, 12.824], [-10.177, 10.45, 12.736], [-10.178, 6.306, 12.794], [-10.167, 2.105, 12.771], [-11.626, 0.0, 11.21], [-11.626, 8.391, 11.21], [-11.626, 4.195, 11.21], [-14.533, 0.0, 11.21], [-14.533, 8.391, 11.21], [-14.533, 4.195, 11.21], [-2.907, 0.0, 11.21], [-2.907, 8.391, 11.21], [-2.907, 4.195, 11.21], [-5.813, 0.0, 11.21], [-5.813, 8.391, 11.21], [-5.813, 4.195, 11.21], [-8.72, 0.0, 11.21], [-8.72, 8.391, 11.21], [-8.72, 4.195, 11.21], [-10.173, 2.098, 9.824], [-10.173, 10.488, 9.824], [-10.173, 6.293, 9.824], [-13.08, 2.098, 9.824], [-13.08, 10.488, 9.824], [-13.08, 6.293, 9.824], [-1.453, 2.098, 9.824], [-1.453, 10.488, 9.824], [-1.453, 6.293, 9.824], [-4.36, 2.098, 9.824], [-4.36, 10.488, 9.824], [-4.36, 6.293, 9.824], [-7.266, 2.098, 9.824], [-7.266, 10.488, 9.824], [-7.266, 6.293, 9.824], [-8.72, 4.195, 8.226], [-8.72, 0.0, 8.226], [-8.72, 8.391, 8.226], [-11.626, 4.195, 8.226], [-11.626, 0.0, 8.226], [-11.626, 8.391, 8.226], [0.0, 4.195, 8.226], [0.0, 0.0, 8.226], [0.0, 8.391, 8.226], [-2.907, 4.195, 8.226], [-2.907, 0.0, 8.226], [-2.907, 8.391, 8.226], [-5.813, 4.195, 8.226], [-5.813, 0.0, 8.226], [-5.813, 8.391, 8.226], [-7.266, 6.293, 7.0], [-7.266, 2.098, 7.0], [-7.266, 10.488, 7.0], [-10.173, 6.293, 7.0], [-10.173, 2.098, 7.0], [-10.173, 10.488, 7.0], [-13.08, 6.293, 7.0], [-13.08, 2.098, 7.0], [-13.08, 10.488, 7.0], [-1.453, 6.293, 7.0], [-1.453, 2.098, 7.0], [-1.453, 10.488, 7.0], [-4.36, 6.293, 7.0], [-4.36, 2.098, 7.0], [-4.36, 10.488, 7.0]]}, "structure_after_dft": {"cell_A": [[0.0, 12.586, 0.0], [-14.533, 0.0, 0.0], [0.0, 0.0, 26.495]], "symbols": ["Hf", "S", "S", "Hf", "S", "S", "Hf", "S", "S", "Hf", "S", "S", "Hf", "S", "S", "Hf", "S", "S", "Hf", "S", "S", "Hf", "S", "S", "Hf", "S", "S", "Hf", "S", "S", "Hf", "S", "S", "Hf", "S", "S", "Hf", "S", "S", "Hf", "S", "S", "Hf", "S", "S", "Hf", "S", "S", "Au", "Au", "Au", "Au", "Au", "Au", "Au", "Au", "Au", "Au", "Au", "Au", "Au", "Au", "Au", "Au", "Au", "Au", "Au", "Au", "Au", "Au", "Au", "Au", "Au", "Au", "Au", "Au", "Au", "Au", "Au", "Au", "Au", "Au", "Au", "Au", "Au", "Au", "Au", "Au", "Au", "Au", "Au", "Au", "Au", "Au", "Au", "Au", "Au", "Au", "Au", "Au", "Au", "Au", "Au", "Au", "Au", "Au", "Au", "Au", "Au", "Au", "Au", "Au", "Au", "Au", "Au", "Au", "Au", "Au", "Au", "Au", "Au", "Au", "Au", "Au", "Au", "Au", "Au", "Au", "Au", "Au", "Au", "Au", "Au", "Au", "Au", "Au", "Au", "Au"], "positions_A": [[-18.791, 10.864, 17.89], [-18.79, 12.929, 19.353], [-17.0, 11.95, 16.425], [-20.606, 14.02, 17.947], [-20.611, 16.111, 19.376], [-18.793, 15.038, 16.482], [-15.159, 10.871, 17.876], [-15.149, 12.94, 19.325], [-13.374, 11.959, 16.387], [-16.981, 14.024, 17.942], [-16.973, 16.111, 19.373], [-15.162, 15.064, 16.452], [-18.792, 17.131, 17.935], [-18.802, 19.287, 19.255], [-16.984, 18.124, 16.403], [-20.607, 20.267, 17.771], [-20.612, 22.354, 19.242], [-18.777, 21.376, 16.34], [-11.527, 10.876, 17.835], [-11.528, 12.94, 19.293], [-9.67, 11.957, 16.396], [-13.348, 14.04, 17.911], [-13.34, 16.107, 19.359], [-11.526, 15.078, 16.43], [-15.157, 17.144, 17.922], [-15.196, 19.272, 19.308], [-13.348, 18.188, 16.453], [-16.977, 20.267, 17.804], [-16.969, 22.367, 19.253], [-15.112, 21.349, 16.406], [-7.894, 10.869, 17.886], [-7.903, 12.937, 19.337], [-6.062, 11.947, 16.43], [-9.703, 14.037, 17.917], [-9.713, 16.108, 19.362], [-7.889, 15.055, 16.463], [-11.526, 17.154, 17.912], [-11.519, 19.262, 19.341], [-9.701, 18.174, 16.441], [-13.344, 20.277, 17.922], [-13.33, 22.425, 19.28], [-11.535, 21.328, 16.428], [-7.895, 17.139, 17.927], [-7.854, 19.278, 19.287], [-6.071, 18.111, 16.392], [-9.707, 20.274, 17.898], [-9.727, 22.413, 19.274], [-7.944, 21.359, 16.387], [-0.042, 8.398, 14.008], [0.004, 4.195, 14.034], [0.051, -0.024, 13.994], [-2.944, 8.397, 13.994], [-2.893, 4.251, 14.03], [-2.867, -0.005, 14.027], [-5.798, 8.389, 13.979], [-5.824, 4.256, 14.025], [-5.838, 0.001, 14.03], [-8.676, 8.401, 14.008], [-8.732, 4.215, 14.034], [-8.777, -0.02, 14.008], [-11.621, 8.385, 14.01], [-11.629, 4.163, 14.037], [-11.634, -0.014, 13.951], [-13.081, 10.454, 12.762], [-13.077, 6.286, 12.81], [-13.089, 2.11, 12.774], [-1.462, 10.492, 12.768], [-1.441, 6.302, 12.773], [-1.46, 2.104, 12.813], [-4.364, 10.52, 12.77], [-4.358, 6.294, 12.75], [-4.36, 2.113, 12.85], [-7.26, 10.504, 12.768], [-7.284, 6.298, 12.764], [-7.265, 2.106, 12.826], [-10.17, 10.46, 12.764], [-10.184, 6.291, 12.801], [-10.163, 2.11, 12.78], [-11.626, 0.0, 11.233], [-11.626, 8.391, 11.233], [-11.626, 4.195, 11.233], [-14.533, 0.0, 11.233], [-14.533, 8.391, 11.233], [-14.533, 4.195, 11.233], [-2.907, 0.0, 11.233], [-2.907, 8.391, 11.233], [-2.907, 4.195, 11.233], [-5.813, 0.0, 11.233], [-5.813, 8.391, 11.233], [-5.813, 4.195, 11.233], [-8.72, 0.0, 11.233], [-8.72, 8.391, 11.233], [-8.72, 4.195, 11.233], [-10.173, 2.098, 9.904], [-10.173, 10.488, 9.904], [-10.173, 6.293, 9.904], [-13.08, 2.098, 9.904], [-13.08, 10.488, 9.904], [-13.08, 6.293, 9.904], [-1.453, 2.098, 9.904], [-1.453, 10.488, 9.904], [-1.453, 6.293, 9.904], [-4.36, 2.098, 9.904], [-4.36, 10.488, 9.904], [-4.36, 6.293, 9.904], [-7.266, 2.098, 9.904], [-7.266, 10.488, 9.904], [-7.266, 6.293, 9.904], [-8.72, 4.195, 8.329], [-8.72, 0.0, 8.329], [-8.72, 8.391, 8.329], [-11.626, 4.195, 8.329], [-11.626, 0.0, 8.329], [-11.626, 8.391, 8.329], [0.0, 4.195, 8.329], [0.0, 0.0, 8.329], [0.0, 8.391, 8.329], [-2.907, 4.195, 8.329], [-2.907, 0.0, 8.329], [-2.907, 8.391, 8.329], [-5.813, 4.195, 8.329], [-5.813, 0.0, 8.329], [-5.813, 8.391, 8.329], [-7.266, 6.293, 7.119], [-7.266, 2.098, 7.119], [-7.266, 10.488, 7.119], [-10.173, 6.293, 7.119], [-10.173, 2.098, 7.119], [-10.173, 10.488, 7.119], [-13.08, 6.293, 7.119], [-13.08, 2.098, 7.119], [-13.08, 10.488, 7.119], [-1.453, 6.293, 7.119], [-1.453, 2.098, 7.119], [-1.453, 10.488, 7.119], [-4.36, 6.293, 7.119], [-4.36, 2.098, 7.119], [-4.36, 10.488, 7.119]]}}, {"contact_thickness": "7 planes", "contact_strains": [0.0233, 0.0026], "area_A2": 182.91, "weight": 0.5, "values": {"electron_barrier_eV": 0.299, "hole_barrier_eV": 1.754, "work_function_of_slab_underside_eV": 5.121, "vacuum_level_change_on_adding_sheet_eV": -0.006, "rigid_work_of_separation_J_per_m2": 0.693, "spacing_between_outer_planes_A": 2.423}, "largest_force_eV_per_A": 0.012, "structure_from_learned_potential": {"cell_A": [[0.0, 12.586, 0.0], [-14.533, 0.0, 0.0], [0.0, 0.0, 27.914]], "symbols": ["Hf", "S", "S", "Hf", "S", "S", "Hf", "S", "S", "Hf", "S", "S", "Hf", "S", "S", "Hf", "S", "S", "Hf", "S", "S", "Hf", "S", "S", "Hf", "S", "S", "Hf", "S", "S", "Hf", "S", "S", "Hf", "S", "S", "Hf", "S", "S", "Hf", "S", "S", "Hf", "S", "S", "Hf", "S", "S", "Au", "Au", "Au", "Au", "Au", "Au", "Au", "Au", "Au", "Au", "Au", "Au", "Au", "Au", "Au", "Au", "Au", "Au", "Au", "Au", "Au", "Au", "Au", "Au", "Au", "Au", "Au", "Au", "Au", "Au", "Au", "Au", "Au", "Au", "Au", "Au", "Au", "Au", "Au", "Au", "Au", "Au", "Au", "Au", "Au", "Au", "Au", "Au", "Au", "Au", "Au", "Au", "Au", "Au", "Au", "Au", "Au", "Au", "Au", "Au", "Au", "Au", "Au", "Au", "Au", "Au", "Au", "Au", "Au", "Au", "Au", "Au", "Au", "Au", "Au", "Au", "Au", "Au", "Au", "Au", "Au", "Au", "Au", "Au", "Au", "Au", "Au", "Au", "Au", "Au", "Au", "Au", "Au", "Au", "Au", "Au", "Au", "Au", "Au", "Au", "Au", "Au", "Au", "Au", "Au"], "positions_A": [[-21.496, 7.628, 19.445], [-21.506, 9.777, 20.792], [-19.728, 8.692, 17.92], [-23.31, 10.823, 19.344], [-23.309, 12.87, 20.828], [-21.464, 11.9, 17.912], [-17.86, 7.623, 19.333], [-17.868, 9.727, 20.772], [-16.055, 8.722, 17.878], [-19.678, 10.815, 19.382], [-19.681, 12.872, 20.85], [-17.84, 11.894, 17.936], [-21.49, 13.976, 19.446], [-21.499, 16.047, 20.892], [-19.675, 15.009, 17.995], [-23.31, 17.088, 19.441], [-23.314, 19.199, 20.874], [-21.484, 18.123, 17.989], [-14.23, 7.623, 19.312], [-14.221, 9.72, 20.765], [-12.358, 8.697, 17.908], [-16.045, 10.811, 19.399], [-16.042, 12.869, 20.864], [-14.245, 11.89, 17.937], [-17.858, 13.969, 19.466], [-17.866, 16.047, 20.914], [-16.044, 15.003, 18.016], [-19.679, 17.084, 19.466], [-19.644, 19.219, 20.843], [-17.847, 18.068, 17.955], [-10.593, 7.626, 19.432], [-10.58, 9.771, 20.788], [-8.772, 8.673, 17.949], [-12.41, 10.812, 19.385], [-12.407, 12.87, 20.851], [-10.627, 11.9, 17.913], [-14.226, 13.967, 19.462], [-14.222, 16.045, 20.914], [-12.409, 15.01, 17.998], [-16.044, 17.075, 19.489], [-16.038, 19.239, 20.802], [-14.237, 18.06, 17.949], [-10.596, 13.975, 19.449], [-10.586, 16.047, 20.895], [-8.777, 15.007, 17.976], [-12.409, 17.082, 19.472], [-12.446, 19.225, 20.832], [-10.607, 18.115, 17.984], [-0.032, 8.403, 15.43], [0.005, 4.24, 15.473], [0.027, -0.038, 15.504], [-2.874, 8.406, 15.436], [-2.922, 4.234, 15.471], [-2.959, -0.039, 15.501], [-5.759, 8.398, 15.482], [-5.829, 4.191, 15.468], [-5.88, -0.035, 15.454], [-8.729, 8.386, 15.492], [-8.725, 4.17, 15.463], [-8.725, -0.018, 15.407], [-11.689, 8.403, 15.48], [-11.621, 4.198, 15.47], [-11.576, -0.035, 15.468], [-13.082, 10.496, 14.16], [-13.072, 6.298, 14.187], [-13.096, 2.084, 14.269], [-1.458, 10.523, 14.162], [-1.458, 6.288, 14.171], [-1.457, 2.082, 14.306], [-4.368, 10.489, 14.159], [-4.373, 6.298, 14.194], [-4.352, 2.085, 14.26], [-7.273, 10.442, 14.171], [-7.272, 6.305, 14.235], [-7.262, 2.101, 14.198], [-10.178, 10.448, 14.17], [-10.175, 6.305, 14.229], [-10.193, 2.099, 14.204], [-11.626, 0.0, 12.672], [-11.626, 8.391, 12.672], [-11.626, 4.195, 12.672], [-14.533, 0.0, 12.672], [-14.533, 8.391, 12.672], [-14.533, 4.195, 12.672], [-2.907, 0.0, 12.672], [-2.907, 8.391, 12.672], [-2.907, 4.195, 12.672], [-5.813, 0.0, 12.672], [-5.813, 8.391, 12.672], [-5.813, 4.195, 12.672], [-8.72, 0.0, 12.672], [-8.72, 8.391, 12.672], [-8.72, 4.195, 12.672], [-10.173, 2.098, 11.201], [-10.173, 10.488, 11.201], [-10.173, 6.293, 11.201], [-13.08, 2.098, 11.201], [-13.08, 10.488, 11.201], [-13.08, 6.293, 11.201], [-1.453, 2.098, 11.201], [-1.453, 10.488, 11.201], [-1.453, 6.293, 11.201], [-4.36, 2.098, 11.201], [-4.36, 10.488, 11.201], [-4.36, 6.293, 11.201], [-7.266, 2.098, 11.201], [-7.266, 10.488, 11.201], [-7.266, 6.293, 11.201], [-8.72, 4.195, 9.818], [-8.72, 0.0, 9.818], [-8.72, 8.391, 9.818], [-11.626, 4.195, 9.818], [-11.626, 0.0, 9.818], [-11.626, 8.391, 9.818], [0.0, 4.195, 9.818], [0.0, 0.0, 9.818], [0.0, 8.391, 9.818], [-2.907, 4.195, 9.818], [-2.907, 0.0, 9.818], [-2.907, 8.391, 9.818], [-5.813, 4.195, 9.818], [-5.813, 0.0, 9.818], [-5.813, 8.391, 9.818], [-7.266, 6.293, 8.189], [-7.266, 2.098, 8.189], [-7.266, 10.488, 8.189], [-10.173, 6.293, 8.189], [-10.173, 2.098, 8.189], [-10.173, 10.488, 8.189], [-13.08, 6.293, 8.189], [-13.08, 2.098, 8.189], [-13.08, 10.488, 8.189], [-1.453, 6.293, 8.189], [-1.453, 2.098, 8.189], [-1.453, 10.488, 8.189], [-4.36, 6.293, 8.189], [-4.36, 2.098, 8.189], [-4.36, 10.488, 8.189], [-5.813, 8.391, 7.0], [-5.813, 4.195, 7.0], [-5.813, 0.0, 7.0], [-8.72, 8.391, 7.0], [-8.72, 4.195, 7.0], [-8.72, 0.0, 7.0], [-11.626, 8.391, 7.0], [-11.626, 4.195, 7.0], [-11.626, 0.0, 7.0], [-14.533, 8.391, 7.0], [-14.533, 4.195, 7.0], [-14.533, 0.0, 7.0], [-2.907, 8.391, 7.0], [-2.907, 4.195, 7.0], [-2.907, 0.0, 7.0]]}, "structure_after_dft": {"cell_A": [[0.0, 12.586, 0.0], [-14.533, 0.0, 0.0], [0.0, 0.0, 27.914]], "symbols": ["Hf", "S", "S", "Hf", "S", "S", "Hf", "S", "S", "Hf", "S", "S", "Hf", "S", "S", "Hf", "S", "S", "Hf", "S", "S", "Hf", "S", "S", "Hf", "S", "S", "Hf", "S", "S", "Hf", "S", "S", "Hf", "S", "S", "Hf", "S", "S", "Hf", "S", "S", "Hf", "S", "S", "Hf", "S", "S", "Au", "Au", "Au", "Au", "Au", "Au", "Au", "Au", "Au", "Au", "Au", "Au", "Au", "Au", "Au", "Au", "Au", "Au", "Au", "Au", "Au", "Au", "Au", "Au", "Au", "Au", "Au", "Au", "Au", "Au", "Au", "Au", "Au", "Au", "Au", "Au", "Au", "Au", "Au", "Au", "Au", "Au", "Au", "Au", "Au", "Au", "Au", "Au", "Au", "Au", "Au", "Au", "Au", "Au", "Au", "Au", "Au", "Au", "Au", "Au", "Au", "Au", "Au", "Au", "Au", "Au", "Au", "Au", "Au", "Au", "Au", "Au", "Au", "Au", "Au", "Au", "Au", "Au", "Au", "Au", "Au", "Au", "Au", "Au", "Au", "Au", "Au", "Au", "Au", "Au", "Au", "Au", "Au", "Au", "Au", "Au", "Au", "Au", "Au", "Au", "Au", "Au", "Au", "Au", "Au"], "positions_A": [[-21.494, 7.632, 19.371], [-21.503, 9.773, 20.731], [-19.726, 8.697, 17.854], [-23.309, 10.812, 19.286], [-23.308, 12.872, 20.749], [-21.459, 11.89, 17.843], [-17.861, 7.619, 19.253], [-17.861, 9.711, 20.706], [-16.052, 8.723, 17.79], [-19.668, 10.808, 19.323], [-19.686, 12.872, 20.778], [-17.838, 11.882, 17.869], [-21.489, 13.974, 19.36], [-21.494, 16.041, 20.81], [-19.671, 14.997, 17.91], [-23.309, 17.091, 19.367], [-23.313, 19.193, 20.802], [-21.487, 18.123, 17.909], [-14.225, 7.618, 19.234], [-14.225, 9.703, 20.699], [-12.356, 8.702, 17.842], [-16.042, 10.804, 19.327], [-16.043, 12.861, 20.797], [-14.242, 11.88, 17.871], [-17.855, 13.959, 19.39], [-17.86, 16.043, 20.826], [-16.042, 14.976, 17.934], [-19.676, 17.08, 19.377], [-19.641, 19.207, 20.759], [-17.853, 18.058, 17.856], [-10.59, 7.63, 19.359], [-10.581, 9.767, 20.728], [-8.771, 8.672, 17.881], [-12.417, 10.807, 19.325], [-12.398, 12.87, 20.782], [-10.63, 11.89, 17.845], [-14.228, 13.957, 19.392], [-14.225, 16.043, 20.827], [-12.415, 14.993, 17.914], [-16.043, 17.068, 19.386], [-16.037, 19.222, 20.706], [-14.231, 18.05, 17.849], [-10.596, 13.972, 19.362], [-10.591, 16.041, 20.811], [-8.776, 15.011, 17.886], [-12.409, 17.078, 19.378], [-12.446, 19.21, 20.747], [-10.599, 18.115, 17.902], [-0.027, 8.381, 15.415], [0.015, 4.262, 15.469], [0.035, -0.007, 15.47], [-2.87, 8.387, 15.424], [-2.929, 4.259, 15.471], [-2.956, -0.01, 15.469], [-5.759, 8.402, 15.448], [-5.83, 4.199, 15.469], [-5.878, -0.023, 15.438], [-8.726, 8.396, 15.447], [-8.72, 4.155, 15.467], [-8.717, -0.005, 15.39], [-11.685, 8.401, 15.447], [-11.609, 4.211, 15.47], [-11.562, -0.023, 15.446], [-13.088, 10.5, 14.157], [-13.062, 6.295, 14.154], [-13.087, 2.106, 14.229], [-1.453, 10.519, 14.165], [-1.457, 6.285, 14.134], [-1.455, 2.113, 14.267], [-4.353, 10.494, 14.156], [-4.378, 6.298, 14.161], [-4.354, 2.104, 14.218], [-7.266, 10.459, 14.151], [-7.275, 6.292, 14.211], [-7.256, 2.11, 14.163], [-10.178, 10.462, 14.151], [-10.164, 6.294, 14.204], [-10.189, 2.109, 14.168], [-11.626, 0.0, 12.682], [-11.626, 8.391, 12.682], [-11.626, 4.195, 12.682], [-14.533, 0.0, 12.682], [-14.533, 8.391, 12.682], [-14.533, 4.195, 12.682], [-2.907, 0.0, 12.682], [-2.907, 8.391, 12.682], [-2.907, 4.195, 12.682], [-5.813, 0.0, 12.682], [-5.813, 8.391, 12.682], [-5.813, 4.195, 12.682], [-8.72, 0.0, 12.682], [-8.72, 8.391, 12.682], [-8.72, 4.195, 12.682], [-10.173, 2.098, 11.232], [-10.173, 10.488, 11.232], [-10.173, 6.293, 11.232], [-13.08, 2.098, 11.232], [-13.08, 10.488, 11.232], [-13.08, 6.293, 11.232], [-1.453, 2.098, 11.232], [-1.453, 10.488, 11.232], [-1.453, 6.293, 11.232], [-4.36, 2.098, 11.232], [-4.36, 10.488, 11.232], [-4.36, 6.293, 11.232], [-7.266, 2.098, 11.232], [-7.266, 10.488, 11.232], [-7.266, 6.293, 11.232], [-8.72, 4.195, 9.873], [-8.72, 0.0, 9.873], [-8.72, 8.391, 9.873], [-11.626, 4.195, 9.873], [-11.626, 0.0, 9.873], [-11.626, 8.391, 9.873], [0.0, 4.195, 9.873], [0.0, 0.0, 9.873], [0.0, 8.391, 9.873], [-2.907, 4.195, 9.873], [-2.907, 0.0, 9.873], [-2.907, 8.391, 9.873], [-5.813, 4.195, 9.873], [-5.813, 0.0, 9.873], [-5.813, 8.391, 9.873], [-7.266, 6.293, 8.278], [-7.266, 2.098, 8.278], [-7.266, 10.488, 8.278], [-10.173, 6.293, 8.278], [-10.173, 2.098, 8.278], [-10.173, 10.488, 8.278], [-13.08, 6.293, 8.278], [-13.08, 2.098, 8.278], [-13.08, 10.488, 8.278], [-1.453, 6.293, 8.278], [-1.453, 2.098, 8.278], [-1.453, 10.488, 8.278], [-4.36, 6.293, 8.278], [-4.36, 2.098, 8.278], [-4.36, 10.488, 8.278], [-5.813, 8.391, 7.087], [-5.813, 4.195, 7.087], [-5.813, 0.0, 7.087], [-8.72, 8.391, 7.087], [-8.72, 4.195, 7.087], [-8.72, 0.0, 7.087], [-11.626, 8.391, 7.087], [-11.626, 4.195, 7.087], [-11.626, 0.0, 7.087], [-14.533, 8.391, 7.087], [-14.533, 4.195, 7.087], [-14.533, 0.0, 7.087], [-2.907, 8.391, 7.087], [-2.907, 4.195, 7.087], [-2.907, 0.0, 7.087]]}}], "notes_on_the_results": {"known_limit": "For monolayer HfS₂ on Au(110), the barriers depend on where in the sheet its HSE06 edges are lined up. If r²SCAN+rVV10's potential is read at the face that is away from the contact, in place of the innermost atoms, the electron barrier is about 0.11 eV lower, and the hole barrier as much higher, which is 6% of the sheet's gap. Which reading is the better is untested here, so that is an uncertainty, and not a correction. Both come from the same runs of our DFT code, and differ because the contact doesn't shift the potential evenly through the sheet.", "notes": ["in the slab's own method the sheet's conduction edge lies at +0.10 eV from the Fermi level, so with 0.1 eV of smearing electrons enter that band and hold the Fermi level there; the electron barrier uses HSE06's edge with its spin–orbit shift, which lies at +0.19 eV from that one", "some of the sheet's atoms lie about a bond's length from the contact's, so mixed states may lie in its gap"]}, "run_times": ["starting structure from the learned potential PET-MAD, 2 runs (138 to 153 atoms): 56 to 66 s each on 16 vCPUs (AMD EPYC).", "r²SCAN+rVV10 relaxation in our DFT code, 2 runs (138 to 153 atoms): 676 to 832 s each on 60 vCPUs (AMD EPYC).", "r²SCAN+rVV10 single point in our DFT code, 2 runs (138 to 153 atoms): 251 to 278 s each on 60 vCPUs (AMD EPYC).", "r²SCAN+rVV10 single points on the whole and its two parts in our DFT code, 2 runs (138 to 153 atoms): 276 to 601 s each on 60 vCPUs (AMD EPYC)."]}